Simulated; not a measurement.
{"formula": "V2O3(OH)", "space_group": "Pm", "property": "band gap", "method": {"name": "HSE06, without phonons or spin–orbit coupling", "program": "dft", "known_error": "In our tests on seven magnetic oxides of Ti or V, HSE06's gap was 0.9 to 2.2 eV wider than the measured one."}, "notes": ["HSE06 can hold up moments and open a false gap in a compound that is really a metal, as many with one d electron or a mixed valence are.", "Coordinates of k are in the reciprocal axes of the conventional cell.", "The remaining notes are on the crystal's structure and ground state.", "r²SCAN+U can choose the wrong magnetic order, or give one to a crystal that really has none."], "values": {"band_gap_eV": 1.82, "gap_type": "direct", "valence_top_at": "zone-boundary point k = (0.5, 0.5, 0)", "conduction_bottom_at": "zone-boundary point k = (0.5, 0.5, 0)", "least_direct_gap_eV": 1.82, "sizes_of_the_largest_moments_within_atomic_spheres_μB": {"V": 1.49}}, "structure": {"cell": {"a": 4.486, "b": 2.977, "c": 4.771, "beta": 93.34}, "sites": [["V", "1a", 0, 0, 0], ["V", "1b", 0.4653, 0.5, 0.5359], ["O", "1a", 0.2386, 0, 0.7129], ["O", "1a", 0.7104, 0, 0.3669], ["O", "1b", 0.183, 0.5, 0.2125], ["O", "1b", 0.7548, 0.5, 0.8573], ["H", "1a", 0.8955, 0, 0.4866]], "relaxed_in": "r²SCAN+U (U = 1 eV on V)", "starting_structure": "a calculated one from the Materials Project"}, "ground_state": {"method": "r²SCAN+U", "program": "dft", "energy_above_hull_meV_per_atom": 30, "band_gap_eV": 0.46, "magnetic_order": "ferromagnetic"}, "notes_on_the_results": {"notes": ["Both edges belong to the majority spin.", "The remaining notes are on the crystal's structure and ground state.", "Another structure of this formula, one built by analogy in space group Pmc2_1, lies 27 meV per atom below the crystal.", "The gap depends on the magnetic order: on the k-points of the final runs in r²SCAN+U, an order with opposed spins at +16.7 meV per V has a gap about 0.4 eV wider than the given order's."]}, "run_times": {"this_property": ["HSE06 single point with band energies (7 atoms, 147 k-points, bands at 10 k-points, spin-polarised): 38 s on 16 vCPUs (Intel Xeon)."]}}